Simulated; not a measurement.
{"what": "The passage of one Ag atom through monolayer 1H-WSe₂ with no defect.", "series": ["Metals through monolayer 1H-WSe₂ with no defect (the metal changes)", "Ag through monolayer 1H-WSe₂ with no defect, under biaxial tension (the strain changes)", "Ag through openings in monolayer 1H-WSe₂ (the opening changes)", "Ag through sheets with no defect (the sheet changes)"], "method": "Plane-wave PAW DFT in our DFT code, with a smooth cutoff about 450 eV, Gaussian smearing of 0.01 eV, a dipole correction and a search for lower electronic states at each minimum and top. Structures, and every value that names no other method, are from r²SCAN+rVV10 on Γ alone, at its own lattice constant. The values of HSE06+rVV10, rev-vdW-DF2, RPBE are single points at those structures, and not their own minima or saddles. HSE06's rVV10 has our DFT code's own fitted damping. RPBE has no dispersion. Each value under energies includes the change that r²SCAN+rVV10 gave on a Γ-centred 3×3 k-mesh. The periodic cell is neutral, with one guest, and the sheet free-standing, with no substrate, metal film or field. Energies are static, with no zero-point or thermal terms, and with collinear spin and no spin–orbit coupling.", "search": "The learned potential PET-MAD-S 1.6 proposed the structures: it dropped the atom on up to ten spots of each face (or of one, where they're alike) and put it at 16 random places in the sheet, all within 2.5 Å of the cell's middle, and relaxed 10 ways through, of which 2 had their minima relaxed in DFT. The minima and tops given here were then relaxed in r²SCAN+rVV10, with every atom free and the cell fixed, the tops by a climbing elastic band. The atom was also dropped on any of the usual sites that those lacked in r²SCAN+rVV10 itself. The path is the lowest over all those hops, which may be joined through copies by symmetry. Hops that looked far lower than the highest weren't climbed. No path was tried on which the atom stays behind in place of one of the sheet's, so a lower route may exist. The landings and the path were chosen on the coarser k-mesh. In choosing the deepest minimum, one more within 0.15 eV of the lowest was also compared on the finer one.", "lab_check": "The barriers are unchecked, as we found no measured one for a metal's passage through a known opening. Against related measurements, mostly on supported sheets or bulk crystals, r²SCAN+rVV10 missed two of our marks. Taking a top under the free atom's energy plus 0.3 eV as passable, it gave 4 of 5 reported outcomes (3 of them inferred with DFT's help), but not the only one that was blocked, Au at bilayer silica. For K on graphene it gave a binding 46% (0.46 eV) stronger, and a height just over 7% lower, than those on graphite, against marks of 25% and 7%. It met our marks on 6 bond lengths in graphene's holes (1.2% off on average; 4 are EXAFS fits of N-doped carbon powders) and on adatoms' sites and magnetism (5 of 6 right, but not Co's site).", "known_errors": "The search can miss a lower path or minimum. A second one, with other random starts and twice the effort, moved 5 of 58 random cases' barriers by over 0.1 eV: one down by 0.4 eV (53%), and four up by 8 to 14%. Another learned potential led DFT to a barrier over 0.1 eV lower in 2 of 27 (by 4 to 5%), and to such a deeper minimum in 1 of 28 (by 7% of its binding). Cells about twice as large moved 10 barriers by 0.05 eV on average (1.5% of their mean, but 45% of the smallest), and their binding energies by up to 7%, though the cases that depend most on the k-mesh weren't among them. In 4 cases VASP, on the same structures, differed by up to 0.02 eV in the barrier (at most 8%) and up to 0.13 eV in the binding energy (29% of that one).", "definitions": "A minimum counts if the guest has pulled none of the sheet's atoms from its place, or else only where no other was found. A landing is the lowest such one that an atom dropped from that side relaxed into, which can lie within the sheet, or at which the proposed paths stopped at over 2.2 Å from the middle on that side, if the way from there has the same top. A barrier is the path's top over that landing, so it leaves out the energy to get away again afterwards. The binding energy is the free atom's and the empty sheet's, less that of the deepest minimum that counts, which needn't lie on the path. A height is over the sheet's middle plane, as that lies about the atom. The solid metal is fcc Ag.", "empty_sheet": {"cell": "W27Se54", "unstrained_lattice_constant_A": 3.299, "faces_are_alike": true, "widest_straight_channel_radius_to_the_nuclei_A": 1.9, "cell_moment_muB": {"r²SCAN+rVV10": 0.0, "HSE06+rVV10": 0.0, "rev-vdW-DF2": 0.0, "RPBE": 0.0}, "highest_filled_and_lowest_empty_level_from_the_upper_vacuum_eV": {"r²SCAN+rVV10": [-5.34, -3.64], "HSE06+rVV10": [-5.56, -3.5]}}, "free_atom_moment_muB": {"r²SCAN+rVV10": 1.0, "HSE06+rVV10": 1.0, "rev-vdW-DF2": 1.0, "RPBE": 1.0}, "energies": {"barrier_from_above_eV": {"r²SCAN+rVV10": 4.56, "HSE06+rVV10": 4.52, "rev-vdW-DF2": 4.74, "RPBE": 5.38}, "binding_energy_eV": {"r²SCAN+rVV10": 0.71, "HSE06+rVV10": 0.6, "rev-vdW-DF2": 0.58, "RPBE": 0.07}, "top_over_the_free_atom_eV": {"r²SCAN+rVV10": 3.85, "HSE06+rVV10": 3.92, "rev-vdW-DF2": 4.16, "RPBE": 5.31}, "deepest_minimum_over_the_solid_metal_eV": {"r²SCAN+rVV10": 2.46}, "top_over_the_solid_metal_eV": {"r²SCAN+rVV10": 7.01}}, "agreement": {"barrier_from_above": "The 4 functionals span 0.86 eV (19% of r²SCAN+rVV10's value), and agree on the sign.", "binding_energy": "The 4 functionals span 0.64 eV (90% of r²SCAN+rVV10's value), and agree on the sign.", "top_over_the_free_atom": "The 4 functionals span 1.46 eV (38% of r²SCAN+rVV10's value), and agree on the sign."}, "rates": {"about": "log₁₀ of the passages a second of an atom at the upper landing, by Arrhenius's law with an assumed, and not calculated, attempt frequency of 10¹³ per second. It leaves out getting away on the far side, and the atom's leaving by easier ways.", "at_100_C": {"r²SCAN+rVV10": -48.6, "HSE06+rVV10": -48.0, "rev-vdW-DF2": -51.0, "RPBE": -59.7, "spread_in_decades": 11.6}, "at_400_C": {"r²SCAN+rVV10": -21.1, "HSE06+rVV10": -20.8, "rev-vdW-DF2": -22.5, "RPBE": -27.3, "spread_in_decades": 6.4}}, "landing_from_above": {"height_A": 3.83, "nearest_neighbours_A": {"Se": [2.88, 2.88, 2.89]}, "guest_hirshfeld_moment_muB": 0.55, "guest_bader_charge_e": 0.12, "largest_move_of_a_sheet_atom_A": 0.02, "cell_moment_muB": {"r²SCAN+rVV10": 1.0, "HSE06+rVV10": 1.0, "rev-vdW-DF2": 1.0, "RPBE": 1.0}, "highest_filled_and_lowest_empty_level_from_the_upper_vacuum_eV": {"r²SCAN+rVV10": [-4.3, -3.77], "HSE06+rVV10": [-4.31, -3.59]}}, "top_of_the_path": {"height_A": -0.0, "nearest_neighbours_A": {"Se": [2.5, 2.5, 2.69, 2.69], "W": [2.52, 2.6, 2.81]}, "guest_hirshfeld_moment_muB": 0.03, "guest_bader_charge_e": 0.06, "sheet_bonds_opened": ["Se–W from 2.53 to 4.33 Å", "Se–W from 2.53 to 4.33 Å"], "sheet_bonds_made": ["Se–W from 4.16 to 2.64 Å", "Se–W from 4.16 to 2.64 Å"], "largest_move_of_a_sheet_atom_A": 1.62, "cell_moment_muB": {"r²SCAN+rVV10": 1.0, "HSE06+rVV10": 1.0, "rev-vdW-DF2": 1.0, "RPBE": 1.0}, "highest_filled_and_lowest_empty_level_from_the_upper_vacuum_eV": {"r²SCAN+rVV10": [-4.84, -4.36], "HSE06+rVV10": [-5.12, -4.25]}, "energy_of_bending_the_sheet_alone_eV": 6.02}, "path": {"about": "From above to below, in r²SCAN+rVV10, without the finer mesh. Energies count from the landing from above, and the images' include the smearing's entropy.", "steps": [{"minimum_eV": 0.0, "height_A": 3.83, "nearest_neighbours_A": {"Se": [2.88, 2.88, 2.89]}}, {"hop": "climbed", "top_eV": 4.48, "images_height_A": [3.83, 3.3, 1.9, 0.99, -0.0, -1.18, -2.38, -3.61, -3.83], "images_eV": [0.0, 0.85, 3.15, 4.32, 4.48, 4.35, 3.18, 0.13, 0.0], "images_cell_moment_muB": [1.0, 1.0, 1.0, 1.0, 1.0, 1.0, 1.0, 1.0, 1.0]}, {"minimum_eV": 0.0, "height_A": -3.83, "nearest_neighbours_A": {"Se": [2.88, 2.88, 2.89]}}]}, "structures": {"about": "Cartesian positions in Å, from r²SCAN+rVV10, of the guest and of 24 of the sheet's atoms about its way.", "cell": [[14.846, 8.572, 0.0], [-14.846, 8.572, 0.0], [0.0, 0.0, 17.0]], "empty": ["W 3.30 1.90 0.00", "W 0.00 1.90 0.00", "Se 1.65 0.95 1.67", "Se 1.65 0.95 -1.67", "Se 0.00 3.81 1.67", "Se 0.00 3.81 -1.67", "W -3.30 -3.81 0.00", "Se -1.65 -4.76 1.67", "Se -1.65 -4.76 -1.67", "W 0.00 -3.81 0.00", "W -1.65 -0.95 0.00", "Se 0.00 -1.90 1.67", "Se 0.00 -1.90 -1.67", "W 1.65 -0.95 0.00", "Se 3.30 -1.90 1.67", "Se 3.30 -1.90 -1.67", "W -4.95 -0.95 0.00", "Se -3.30 -1.90 1.67", "Se -3.30 -1.90 -1.67", "Se -4.95 0.95 1.67", "Se -4.95 0.95 -1.67", "W -3.30 1.90 0.00", "Se -1.65 0.95 1.67", "Se -1.65 0.95 -1.67"], "landing_from_above": ["Ag 0.00 0.00 3.84", "W 3.31 1.91 -0.01", "W 0.00 1.90 0.01", "Se 1.65 0.95 1.68", "Se 1.65 0.95 -1.66", "Se 0.00 3.81 1.67", "Se 0.00 3.80 -1.66", "W -3.30 -3.81 0.00", "Se -1.65 -4.77 1.67", "Se -1.65 -4.76 -1.67", "W 0.00 -3.82 -0.01", "W -1.65 -0.95 0.01", "Se 0.00 -1.91 1.68", "Se 0.00 -1.90 -1.66", "W 1.65 -0.95 0.01", "Se 3.30 -1.91 1.67", "Se 3.29 -1.90 -1.66", "W -4.95 -0.95 0.00", "Se -3.30 -1.91 1.67", "Se -3.29 -1.90 -1.66", "Se -4.95 0.96 1.67", "Se -4.95 0.95 -1.67", "W -3.31 1.91 -0.01", "Se -1.65 0.95 1.68", "Se -1.65 0.95 -1.66"], "top_of_the_path": ["Ag -0.61 -0.67 0.00", "W 3.33 1.88 0.00", "W 0.06 2.05 0.00", "Se 1.70 0.92 1.63", "Se 1.70 0.92 -1.63", "Se 0.01 3.89 1.70", "Se 0.01 3.89 -1.70", "W -3.41 -3.87 0.00", "Se -1.62 -4.67 1.63", "Se -1.62 -4.67 -1.63", "W 0.16 -3.86 0.00", "W -3.09 -0.22 0.00", "Se 0.37 -2.10 1.81", "Se 0.37 -2.10 -1.81", "W 1.96 -1.08 0.00", "Se 3.51 -1.99 1.72", "Se 3.51 -1.99 -1.72", "W -5.37 -1.25 0.00", "Se -3.53 -1.99 1.70", "Se -3.53 -1.99 -1.70", "Se -4.89 0.88 1.59", "Se -4.89 0.88 -1.59", "W -3.27 2.31 0.00", "Se -1.69 1.13 1.68", "Se -1.69 1.13 -1.68"]}, "run_times": ["relaxation with r²SCAN+rVV10 in our DFT code (3 atoms): 8 s on 8 vCPUs (AMD EPYC).", "starting structures, relaxed by the learned potential PET-MAD-S 1.6 (81 atoms): 38 s on 4 vCPUs (AMD EPYC).", "r²SCAN+rVV10 relaxations in our DFT code, with searches for lower electronic states, 6 runs (81 to 82 atoms): 138 to 231 s each on 16 vCPUs (AMD EPYC).", "a search for resting places and paths, by the learned potential PET-MAD-S 1.6 (82 atoms): 863 s on 8 vCPUs (AMD EPYC).", "r²SCAN+rVV10 climbing elastic band in our DFT code, with a search for lower electronic states at its top, 2 runs (82 atoms): 2,042 to 2,674 s each on 16 vCPUs (AMD EPYC).", "single points in our DFT code, with searches for lower electronic states, by r²SCAN+rVV10, rev-vdW-DF2, RPBE, 5 runs (1 to 82 atoms): 30 to 748 s each on 16 vCPUs (AMD EPYC, Intel Xeon 6975P-C).", "HSE06+rVV10 single point in our DFT code, started from r²SCAN+rVV10's, with searches for lower electronic states, 2 runs (82 atoms): 37 to 48 s each on one H200.", "single points in our DFT code, with searches for lower electronic states, by r²SCAN+rVV10 (81 atoms): 261 s on 16 vCPUs (AMD EPYC).", "HSE06+rVV10 single point in our DFT code, started from r²SCAN+rVV10's, with searches for lower electronic states, 2 runs (1 to 81 atoms): 14 to 42 s each on one H100.", "r²SCAN+rVV10 relaxation of the solid metal in our DFT code (1 atoms): 7 s on 8 vCPUs (AMD EPYC)."]}